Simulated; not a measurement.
{"material": "amorphous Si₂Ta₂O₉ on monolayer MoTe₂", "family": "amorphous insulators on monolayer channels", "design": {"channel": "MoTe2", "host": "Si", "guest": "Ta", "share": 0.5, "nitrogen": 0}, "what": "one cell of amorphous Si₂Ta₂O₉", "formula": "Ta16O72Si16", "method": "Quenched from the melt with the learned potential PET-MAD, which also gave the vibrations, and relaxed with its cell in r²SCAN (our DFT code). The gap with vibrations is from one snapshot, so its difference from the gap at rest is noisy. A gap is at Γ. It passes over one filled level for every 20 anions, and up to as many empty ones that are spread over fewer than ten atoms. The optical permittivity is from r²SCAN in VASP.", "check_against_measurements": {"summary": "This method failed its check, against 20 barriers for holes by photoemission on MoS₂ and WS₂ of one or more layers. A change of insulator was 1.31 eV off (root mean square), where 0.5 was allowed and predicting no change gives 1.28. The values were 1.0 eV off, and the worst, one each of TiO₂ and ZnO, 2.5 eV. Three changes of channel on silica were 0.95 eV off, against 0.57. Six conduction edges by internal photoemission were from 0.4 eV too low to 1.4 eV too high. These figures are from before hydrogen was tethered to the anions in the melt. The channel's gap, which the barrier for electrons subtracts, is unchecked, as are the density, the permittivity and the bonds.", "properties": {}}, "caveats": ["By our own rule, a cell is partly crystallised if its cations' strongest Bragg peak is over half a perfect crystal's. Glassy ones have 0.15 to 0.4 of it, and some lie between.", "The hybrid's gaps of these glasses can miss those of real films by about 2 eV either way. Silica's is 9.9 eV against a measured 8.9 (Afanas'ev and Stesmans, 2000)."], "quench_ps": 13.8, "partly_crystallised": false, "density_g_cm3": 4.342, "optical_permittivity_zz": 2.848, "gap_ev": {"r2scan": 4.243, "hse06": 5.34, "dielectric_dependent_pbe0": 7.083, "dielectric_dependent_pbe0_with_vibrations": 6.873}, "cations": {"Si": {"anions_around": 4.0, "median_bond_angstrom": 1.62}, "Ta": {"anions_around": 5.125, "median_bond_angstrom": 1.929}}, "largest_force_left_ev_angstrom": 0.023, "structure_from_learned_potential": {"lattice_angstrom": [[11.933, 0.0, 0.0], [0.0, 11.933, 0.0], [0.0, 0.0, 11.933]], "sites_fractional": [["O", 0.1215, 0.2625, 0.2963], ["O", 0.5314, 0.4123, 0.7962], ["Ta", 0.7066, 0.8807, 0.972], ["O", 0.9096, 0.6647, 0.9908], ["Si", 0.4741, 0.4624, 0.6807], ["O", 0.0244, 0.398, 0.7567], ["O", 0.1575, 0.4259, 0.5679], ["O", 0.4924, 0.9369, 0.7213], ["O", 0.2255, 0.4672, 0.1961], ["O", 0.78, 0.2296, 0.8691], ["O", 0.8633, 0.8789, 0.0061], ["O", 0.788, 0.4769, 0.8029], ["Ta", 0.8756, 0.3509, 0.7945], ["O", 0.7274, 0.5384, 0.0159], ["O", 0.0002, 0.9798, 0.5823], ["Ta", 0.4152, 0.8777, 0.8443], ["Si", 0.277, 0.3699, 0.5353], ["O", 0.3073, 0.2708, 0.1168], ["Ta", 0.2668, 0.3142, 0.2675], ["O", 0.0276, 0.7702, 0.6382], ["Ta", 0.6725, 0.7535, 0.2349], ["O", 0.64, 0.9818, 0.0786], ["Si", 0.821, 0.0952, 0.868], ["Si", 0.6718, 0.126, 0.5326], ["O", 0.7329, 0.4674, 0.4326], ["Ta", 0.4863, 0.9685, 0.1328], ["O", 0.177, 0.0642, 0.4696], ["O", 0.3522, 0.461, 0.9048], ["O", 0.2472, 0.7246, 0.2089], ["O", 0.5444, 0.8402, 0.2282], ["O", 0.2083, 0.0927, 0.7038], ["O", 0.0997, 0.845, 0.1008], ["O", 0.2687, 0.2372, 0.5457], ["Si", 0.2885, 0.1025, 0.811], ["O", 0.6003, 0.0585, 0.4403], ["O", 0.331, 0.9041, 0.1278], ["Ta", 0.8403, 0.2547, 0.0444], ["Si", 0.3611, 0.2024, 0.0119], ["O", 0.9355, 0.4035, 0.3795], ["O", 0.5301, 0.4593, 0.0338], ["O", 0.9272, 0.1601, 0.4338], ["Si", 0.0362, 0.8574, 0.5349], ["Si", 0.9335, 0.6727, 0.6516], ["O", 0.4113, 0.0657, 0.5617], ["Si", 0.2214, 0.9504, 0.4097], ["O", 0.9494, 0.8198, 0.4357], ["O", 0.8965, 0.6619, 0.7781], ["Si", 0.2146, 0.8578, 0.1783], ["O", 0.727, 0.773, 0.3872], ["O", 0.8678, 0.1041, 0.9986], ["O", 0.0371, 0.6328, 0.1544], ["O", 0.3624, 0.4006, 0.635], ["Ta", 0.6027, 0.3684, 0.4411], ["Ta", 0.2959, 0.5887, 0.8335], ["O", 0.904, 0.2325, 0.191], ["O", 0.165, 0.8543, 0.4894], ["O", 0.5558, 0.4551, 0.572], ["O", 0.7265, 0.0006, 0.8595], ["O", 0.6902, 0.7632, 0.0787], ["Ta", 0.1845, 0.6029, 0.1328], ["O", 0.4198, 0.5806, 0.7268], ["O", 0.7842, 0.0608, 0.5654], ["O", 0.4909, 0.254, 0.4443], ["Ta", 0.6527, 0.4646, 0.1442], ["Si", 0.1803, 0.1433, 0.5793], ["O", 0.1702, 0.9291, 0.2848], ["O", 0.7016, 0.7466, 0.8687], ["O", 0.7039, 0.3128, 0.085], ["O", 0.4584, 0.2742, 0.9523], ["O", 0.8839, 0.6179, 0.3699], ["Ta", 0.9245, 0.1165, 0.6135], ["O", 0.8587, 0.2684, 0.664], ["Si", 0.0861, 0.4801, 0.6679], ["Si", 0.4837, 0.0693, 0.6731], ["O", 0.9267, 0.3518, 0.9602], ["Si", 0.8455, 0.7306, 0.4374], ["O", 0.9922, 0.5567, 0.6103], ["Si", 0.4762, 0.403, 0.9227], ["O", 0.2177, 0.6157, 0.9793], ["O", 0.4149, 0.1331, 0.7709], ["O", 0.5129, 0.8714, 0.9615], ["Ta", 0.9682, 0.2607, 0.3311], ["O", 0.0605, 0.2015, 0.5978], ["O", 0.1742, 0.5563, 0.7438], ["Ta", 0.9508, 0.7752, 0.0965], ["O", 0.8, 0.4674, 0.2214], ["O", 0.4981, 0.0631, 0.2514], ["O", 0.7023, 0.2514, 0.485], ["O", 0.8508, 0.7813, 0.2112], ["O", 0.421, 0.0854, 0.0408], ["O", 0.3019, 0.3992, 0.4037], ["O", 0.6015, 0.1304, 0.6511], ["Si", 0.8345, 0.4945, 0.3498], ["O", 0.3374, 0.7443, 0.835], ["O", 0.2612, 0.1814, 0.9172], ["Ta", 0.4471, 0.0972, 0.4045], ["O", 0.3542, 0.9603, 0.3913], ["O", 0.3336, 0.1875, 0.3213], ["O", 0.5845, 0.394, 0.2819], ["O", 0.6229, 0.6069, 0.2244], ["O", 0.2951, 0.9736, 0.8616], ["O", 0.9156, 0.0828, 0.7727], ["Ta", 0.7921, 0.6206, 0.896], ["O", 0.8288, 0.6983, 0.5692]]}, "structure_after_r2scan": {"lattice_angstrom": [[12.091, 0.051, 0.102], [0.051, 12.182, -0.093], [0.102, -0.093, 11.677]], "sites_fractional": [["O", 0.126, 0.2748, 0.2918], ["O", 0.5342, 0.4139, 0.7977], ["Ta", 0.7126, 0.8777, 0.967], ["O", 0.9062, 0.6568, 0.9952], ["Si", 0.4729, 0.4599, 0.6835], ["O", 0.0147, 0.406, 0.7521], ["O", 0.1623, 0.425, 0.5754], ["O", 0.4906, 0.9318, 0.7148], ["O", 0.2322, 0.474, 0.2075], ["O", 0.7733, 0.2295, 0.8656], ["O", 0.8652, 0.8725, 0.0012], ["O", 0.7865, 0.4787, 0.7977], ["Ta", 0.8709, 0.3523, 0.7906], ["O", 0.721, 0.5396, 0.0115], ["O", 0.9937, 0.9806, 0.571], ["Ta", 0.4134, 0.8726, 0.8403], ["Si", 0.2797, 0.3664, 0.5444], ["O", 0.3199, 0.2764, 0.1201], ["Ta", 0.2726, 0.3198, 0.2718], ["O", 0.0236, 0.7787, 0.6382], ["Ta", 0.6688, 0.7534, 0.2351], ["O", 0.6383, 0.9733, 0.0765], ["Si", 0.8098, 0.0965, 0.8645], ["Si", 0.6707, 0.1253, 0.528], ["O", 0.7328, 0.4597, 0.4333], ["Ta", 0.484, 0.9623, 0.1276], ["O", 0.1775, 0.0658, 0.4761], ["O", 0.3537, 0.4615, 0.9066], ["O", 0.2441, 0.7334, 0.2198], ["O", 0.5418, 0.8385, 0.2275], ["O", 0.2139, 0.092, 0.7113], ["O", 0.0997, 0.8423, 0.1003], ["O", 0.2649, 0.2373, 0.5522], ["Si", 0.2941, 0.0973, 0.8186], ["O", 0.5971, 0.0618, 0.435], ["O", 0.3297, 0.9009, 0.121], ["Ta", 0.8336, 0.2534, 0.0422], ["Si", 0.3702, 0.2024, 0.0144], ["O", 0.9355, 0.4069, 0.373], ["O", 0.5271, 0.4588, 0.0375], ["O", 0.9382, 0.171, 0.4338], ["Si", 0.0323, 0.8587, 0.529], ["Si", 0.9391, 0.6764, 0.6505], ["O", 0.413, 0.0714, 0.5637], ["Si", 0.2201, 0.9556, 0.4093], ["O", 0.9491, 0.8129, 0.4303], ["O", 0.9022, 0.6593, 0.7797], ["Si", 0.2131, 0.8602, 0.1763], ["O", 0.727, 0.772, 0.3889], ["O", 0.8534, 0.1028, 0.9981], ["O", 0.0418, 0.6354, 0.1562], ["O", 0.365, 0.3917, 0.6453], ["Ta", 0.6014, 0.3657, 0.4409], ["Ta", 0.2972, 0.5885, 0.8383], ["O", 0.9044, 0.236, 0.1876], ["O", 0.1603, 0.8584, 0.4828], ["O", 0.5516, 0.4547, 0.5703], ["O", 0.7217, 0.9986, 0.857], ["O", 0.6917, 0.7631, 0.0767], ["Ta", 0.1896, 0.6077, 0.1459], ["O", 0.4184, 0.577, 0.7262], ["O", 0.7859, 0.065, 0.5506], ["O", 0.4921, 0.2538, 0.4413], ["Ta", 0.6504, 0.4667, 0.1441], ["Si", 0.1807, 0.1438, 0.5885], ["O", 0.1714, 0.9411, 0.2804], ["O", 0.7049, 0.7453, 0.8631], ["O", 0.7005, 0.3162, 0.0845], ["O", 0.4618, 0.2749, 0.9494], ["O", 0.8767, 0.6144, 0.3668], ["Ta", 0.923, 0.1175, 0.6069], ["O", 0.8574, 0.2671, 0.6588], ["Si", 0.0872, 0.4856, 0.6715], ["Si", 0.487, 0.0632, 0.6744], ["O", 0.9208, 0.3457, 0.9546], ["Si", 0.8447, 0.7282, 0.4353], ["O", 0.0071, 0.5678, 0.6055], ["Si", 0.4751, 0.4027, 0.9247], ["O", 0.2305, 0.621, 0.9913], ["O", 0.4201, 0.1244, 0.7785], ["O", 0.5092, 0.8681, 0.9586], ["Ta", 0.974, 0.267, 0.3254], ["O", 0.0607, 0.1958, 0.6136], ["O", 0.1725, 0.5539, 0.7557], ["Ta", 0.9528, 0.77, 0.0951], ["O", 0.7967, 0.468, 0.2166], ["O", 0.4936, 0.0574, 0.2488], ["O", 0.698, 0.2497, 0.4848], ["O", 0.8514, 0.7784, 0.2097], ["O", 0.4276, 0.0862, 0.0408], ["O", 0.3101, 0.3982, 0.4125], ["O", 0.6045, 0.1207, 0.6526], ["Si", 0.8315, 0.4921, 0.3478], ["O", 0.3375, 0.7417, 0.8308], ["O", 0.2671, 0.1786, 0.9258], ["Ta", 0.4441, 0.0993, 0.4031], ["O", 0.3515, 0.9639, 0.3929], ["O", 0.3305, 0.1902, 0.3252], ["O", 0.5819, 0.398, 0.2811], ["O", 0.6216, 0.6095, 0.2246], ["O", 0.2978, 0.9702, 0.8661], ["O", 0.9048, 0.0812, 0.7672], ["Ta", 0.7916, 0.62, 0.8942], ["O", 0.8331, 0.6968, 0.5703]]}, "run_times": ["r²SCAN and HSE06 on the channel in our DFT code, 2 runs (3 to 12 atoms): 17 to 235 s each on 16 vCPUs (AMD EPYC, Intel Xeon).", "melt, quench and vibrations of the glass with PET-MAD, 6 runs (104 atoms): 1,718 to 2,191 s each on 4 vCPUs (AMD EPYC).", "r²SCAN relaxation of the glass in our DFT code, 6 runs (104 atoms): 182 to 539 s each on 16 vCPUs (AMD EPYC, Intel Xeon).", "levels of the glass in our DFT code, once with HSE06 and twice with dielectric-dependent PBE0, 6 runs (104 atoms): 229 to 577 s each on 16 vCPUs (AMD EPYC, Intel Xeon).", "melt and quench of the film with PET-MAD, 16 runs (155 atoms): 921 to 2,681 s each on 4 vCPUs (AMD EPYC, Intel Xeon).", "relaxation of the sheet on the film with PET-MAD and D3, 16 runs (191 atoms): 321 to 770 s each on 4 vCPUs (AMD EPYC, Intel Xeon).", "r²SCAN+rVV10 relaxation of the stack in our DFT code, 16 runs (191 atoms): 99 to 500 s each on 16 vCPUs (AMD EPYC, Intel Xeon)."]}